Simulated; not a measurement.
{"formula": "SrIr4Ga2Ge4", "space_group": "I-42m", "property": "orbital make-up of the electronic states", "method": {"name": "r²SCAN, with Löwdin's projections of the states", "program": "our DFT code", "known_error": "In our tests on 61 crystals, our DFT code and VASP agreed within 0.05 eV on a centre and 1 point on a share nine times in ten, but another choice of orbitals often changes a share by 10 to 60% of itself, and typically moves a centre by 0.1 eV, or by 0.3 for an early metal's d and 0.7 for a metal's p."}, "notes": ["Our DFT code projects the states on free atoms' orbitals, made orthogonal by Löwdin's method, and our own script averages over energy, so counts and shares are approximate.", "A shell's centre is the mean energy of the middle 80% of its filled states, over all its element's atoms, and its marks are the means around their 10% and 90% points. Its count includes its share of the bonds, so a formally empty shell has one too.", "Energies are from the valence-band top, and states are counted down to −12 eV, or −17 for Ga 4s, Ga 4p, Ge 4s and Ge 4p. A shell may have gaps between its marks, so its centre is a mean and needn't be a level. Weight in a distant band can pull a mark far out, and the centre too.", "The shares of the highest filled and the lowest empty state are means over any states that are degenerate with them. Those within 0.3 eV can differ, since a flatter band nearby can outweigh that state.", "The rest of the states lies in shells that aren't named, such as most elements' outer s, or in no orbital, as between the atoms. Most metals' empty p shells aren't projected on, so their neighbours' counts and shares take in part of that weight.", "The empty d shell of Sr is projected on for the shares, and not for the counts.", "The d shell of Sr is wide enough to take in part of the neighbours' states, so its weight in the filled states can be too high.", "These states are calculated without spin–orbit coupling, which would split Ir 5d, and could mix or swap the make-up of the band edges.", "The remaining notes are on the crystal's structure and ground state.", "In an intermetallic compound, boride, carbide or silicide of a transition metal, the gap in r²SCAN can be too wide as well as too narrow.", "With spin–orbit coupling a gap in r²SCAN is usually too narrow, so it needn't be nearer the real one than the gap without."], "structure": {"cell": {"a": 6.685, "c": 8.933}, "sites": [["Sr", "2a", 0, 0, 0], ["Ir", "8i", 0.1668, 0.1668, 0.4066], ["Ga", "4c", 0, 0.5, 0], ["Ge", "8i", 0.1823, 0.1823, 0.6947]], "relaxed_in": "r²SCAN", "starting_structure": "a calculated one, made by putting other elements into a structure from the Materials Project or the Crystallography Open Database and relaxing it with the learned potential PET-OMat"}, "values": {"filled_shells": {"Ir 5d": {"electrons_per_atom": 8.1, "centre_eV": -3.09, "lower_mark_eV": -5.9, "upper_mark_eV": -1.2}, "Ga 4s": {"electrons_per_atom": 1.3, "centre_eV": -6.14, "lower_mark_eV": -9.0, "upper_mark_eV": -1.6}, "Ga 4p": {"electrons_per_atom": 2.0, "centre_eV": -3.51, "lower_mark_eV": -9.2, "upper_mark_eV": -0.7}, "Ge 4s": {"electrons_per_atom": 1.5, "centre_eV": -8.84, "lower_mark_eV": -10.8, "upper_mark_eV": -3.4}, "Ge 4p": {"electrons_per_atom": 2.7, "centre_eV": -3.55, "lower_mark_eV": -6.9, "upper_mark_eV": -0.8}}, "shares_within_0.3_eV_of_the_valence_band_top_percent": {"Ge 4p": 33, "Ir 5d": 32, "Ga 4p": 13, "Sr 4d": 9, "Ge 4s": 4, "Ga 4s": 1, "the rest": 8}, "shares_within_0.3_eV_of_the_conduction_band_bottom_percent": {"Ir 5d": 52, "Ge 4p": 24, "Ga 4p": 14, "Sr 4d": 3, "Ge 4s": 2, "Ga 4s": 1, "the rest": 3}, "shares_of_the_highest_filled_state_percent": {"Ge 4p": 47, "Ir 5d": 22, "Sr 4d": 11, "Ga 4p": 11, "Ge 4s": 1, "the rest": 9}, "shares_of_the_lowest_empty_state_percent": {"Ir 5d": 60, "Ge 4p": 24, "Ga 4p": 13, "Sr 4d": 1, "Ge 4s": 1, "the rest": 2}}, "ground_state": {"method": "r²SCAN", "program": "our DFT code", "energy_above_hull_meV_per_atom": 0, "magnetic_order": "none"}, "run_times": {"this_property": ["Our DFT code, r²SCAN single point with density of states, 2 runs (11 atoms, 6×6×6 k-mesh, 12×12×12 k-mesh for the density of states): 38 to 42 s each on 16 vCPUs (AMD EPYC).", "Of these, the runs added for the analysis of the shells (methods run: r²SCAN) used 10 vCPU-minutes.", "Of these, the runs added for the analysis of the band edges (methods run: r²SCAN) used 11 vCPU-minutes.", "A calculation may also rest on runs that weren't added for it."]}}